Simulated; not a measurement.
{"formula": "MoFeAs2", "space_group": "Pmc2_1", "property": "magnetocrystalline anisotropy and orbital moments", "method": {"name": "r²SCAN with spin–orbit coupling, in the projected form, by second variation, summed by tetrahedra, without the spins' canting", "program": "dft", "known_error": "On 20 ferromagnetic metals in our tests, given their measured structures and orders, it had the measured easy direction for 16 and the anisotropy constant within a factor of two for 10, but another order can reverse its sign. r²SCAN has no unique form for spins that can tilt. On 60 random magnets with small cells, in the DFT code but with smearing, older PAW data and coarser k-meshes, the spin–orbit part in its multicollinear form, which we trust less, differed from the projected form's by a median of 21%, and had the other sign for 6."}, "notes": ["The anisotropy field is 2K/M, the magnetic hardness is √(K/μ₀M²), and the bound on the energy product is for a coercivity as large as that field.", "The anisotropy is for 0 K, and includes the dipolar energy. We haven't tested the orbital moments against measurements.", "An element's sites are numbered as they come in the structure.", "The remaining notes are on the crystal's structure and ground state.", "r²SCAN puts the magnetic metals Cr, Fe and Co too low in energy beside many of their compounds, so one that has been made can seem unstable, most of all where that element is among its competing phases.", "r²SCAN can give a metal moments that are too large, or that the real one lacks, and can choose the wrong order."], "values": {"anisotropy_constant_MJ_per_m3": 0.79, "anisotropy_energy_meV_per_magnetic_atom": 0.3, "easy_axis": "a", "hard_axis": "c", "direction_is_clear_of_the_k_point_error": true, "anisotropy_field_T": 4.5, "magnetic_hardness_parameter": 2.25, "bound_on_the_energy_product_kJ_per_m3": 39, "spin_magnetisation_T": 0.44, "orbital_moments_μB": {"spins along a": {"Mo": 0.001, "Fe": 0.071, "As1": 0.003}, "spins along b": {"Mo": -0.005, "Fe": 0.063, "As1": 0.002}}}, "structure": {"cell": {"a": 3.38, "b": 6.21, "c": 5.859}, "sites": [["Mo", "2a", 0, 0.0658, 0], ["Fe", "2b", 0.5, 0.4341, 0.0188], ["As", "2a", 0, 0.3321, 0.317], ["As", "2b", 0.5, 0.1851, 0.6967]], "relaxed_in": "r²SCAN", "starting_structure": "a calculated one from the Alexandria database"}, "ground_state": {"method": "r²SCAN", "program": "dft", "energy_above_hull_meV_per_atom": 70, "magnetic_order": "ferromagnetic"}, "notes_on_the_results": {"notes": ["Spin–orbit coupling is added to the collinear state by second variation. In r²SCAN the spin moments within atomic spheres are Mo 0.10, Fe 2.45, As1 −0.06, As2 −0.06 μB.", "The easiest direction is a. Spins along b cost 0.304 meV per magnetic atom more, and along c, the hardest, 0.373. The barrier between the first two is K = 0.79 MJ/m³, to within about 0.04 from the k-points and how they are summed.", "In meV per magnetic atom, the energy along b less that along a is made of +0.275 from spin–orbit coupling in second variation with smearing, +0.005 from removing the smearing and +0.024 from the dipolar fields between the atoms (without a sample's shape). Half the change in each element's spin–orbit energy is Mo +0.098, Fe +0.191, As −0.022. That splits what two elements cause together equally between them, and would add up to the first part if second order were exact.", "Orbital moments are means over a site's atoms, projected on orthogonalised (Löwdin) atomic orbitals, in second variation, and positive where parallel to the atom's spin.", "The dipolar part is summed over the spin density of the run without spin–orbit coupling. It leaves out each atom's field on itself, taking an atom to be all the points that lie nearest to it. With touching spheres as the atoms, it would be +0.025 meV per magnetic atom, in place of +0.024.", "In its projected form, r²SCAN sees the spin density only along the direction that is being tested, so a tilt of the spins away from that direction has no exchange field. Symmetry lets the spins cant when they lie along some of these directions. The projected form leaves out the energy of that canting, which can exceed the whole anisotropy, and reverse its sign.", "The finest k-mesh has 10,692 points. The directions' energies are summed on it by tetrahedra, which have no smearing but converge more slowly with the k-mesh. The density, the spin and orbital moments and the elements' shares have a Gaussian smearing of 0.1 eV. The PAW data and the cutoff, of 561 eV, are the defaults of the DFT code."]}, "run_times": {"this_property": ["r²SCAN single point (8 atoms, 396 k-points, spin-polarised): 85 s on 4 vCPUs (Intel Xeon).", "NumPy and SciPy, dipolar sum over the spin density: 6 s on 4 vCPUs (Intel Xeon).", "r²SCAN single point with force-theorem magnetic anisotropy, continued from the converged state, 2 runs (8 atoms, 396 k-points, spin-polarised): 8.2 min (3,168-point k-mesh for the non-self-consistent bands) and 15 min (10,692-point k-mesh for the non-self-consistent bands) on 4 vCPUs (Intel Xeon).", "Together these used 98 vCPU-minutes."]}}